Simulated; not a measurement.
{"formula": "Ca2Pd6Ge", "space_group": "R-3m", "property": "electric field gradients and quadrupole couplings", "method": {"name": "r²SCAN", "program": "our DFT code", "known_error": "In our tests on 74 crystals, 83 quadrupole couplings of various elements lay typically 10% from the measured ones, and within 25% four times in five, though small ones can be far off."}, "notes": ["The gradients are for atoms at rest. Vzz is the tensor's principal value of largest size. A coupling is the size of eQVzz/h, for the isotope's tabulated quadrupole moment Q (Stone, IAEA, INDC(NDS)-0833, 2021).", "The gradient at Pd is what is left of large parts that cancel. In our repeats of gradients over 0.3 × 10²¹ V/m² that passed our other checks, our DFT code's and VASP's sizes differed by over a quarter at 3 of 36 sites of Pd and 12 of 55 of Pt."], "caution": "Some of these results are doubtful; see the notes after them.", "structure": {"cell": {"a": 5.738, "c": 17.002}, "sites": [["Ca", "6c", 0, 0, 0.2719], ["Pd", "18h", 0.1632, 0.8368, 0.5644], ["Ge", "3a", 0, 0, 0]], "relaxed_in": "r²SCAN", "starting_structure": "a guess, made by putting other elements into another crystal's structure, and relaxing or resizing it with learned potentials"}, "values": {"sites": {"Ca": {"Vzz_1e21_V_per_m2": 0.74, "asymmetry": 0.0, "Vzz_axis": "along c", "isotope": "43Ca", "quadrupole_coupling_size_MHz": 0.727, "highest_NQR_line_MHz": 0.156}, "Pd": {"Vzz_1e21_V_per_m2": -8.56, "asymmetry": 0.0, "isotope": "105Pd", "quadrupole_coupling_size_MHz": 137, "highest_NQR_line_MHz": 41.0}, "Ge": {"Vzz_1e21_V_per_m2": -9.37, "asymmetry": 0.0, "isotope": "73Ge", "quadrupole_coupling_size_MHz": 44.4, "highest_NQR_line_MHz": 7.4}}}, "ground_state": {"method": "r²SCAN", "program": "our DFT code", "energy_above_hull_meV_per_atom": 0, "magnetic_order": "none"}, "notes_on_the_results": {"notes": ["At Pd and Ge, a coarser mesh of k-points may change the gradient by up to a quarter, or by 0.04 × 10²¹ V/m² where it is small.", "The remaining notes are on the crystal's structure and ground state.", "Learned potentials relaxed some other structures of this formula and put them higher, and DFT didn't calculate them, so one may still be lower."]}, "run_times": {"this_property": ["Our DFT code, r²SCAN single point with electric field gradients, 2 runs (9 atoms): 10 s (11×11×11 k-mesh) and 23 s (14×14×14 k-mesh) on 16 vCPUs (AMD EPYC)."]}}